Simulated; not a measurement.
{"formula": "LiSn", "space_group": "I4_1/amd", "property": "electron–phonon coupling and superconductivity", "method": {"name": "Harmonic phonons and their coupling to the electrons by linear response in PBEsol, with spin–orbit coupling, and then the isotropic Eliashberg equations, with an assumed μ* of 0.13, the conventional value (arXiv:cond-mat/9604124), which we take at the phonons' root mean square energy", "program": "dft", "known_error": "In our tests on 11 heavy superconductors it gave 0.4 to 3.4 times the measured transition temperatures, and typically 0.8 times."}, "notes": ["The mesh of phonons stands for a supercell 13 Å wide. The electrons' smearing of 0.4 eV, with which the phonons were calculated, can hide a weak charge-density wave. For the sums over the Fermi surface, the phonons and their coupling were interpolated onto a much denser mesh.", "A transition temperature of zero means that none was found down to 0.1 K.", "Our own script gets the gap at 0 K, which is Δ and not 2Δ, from the isotropic transition by Mitrović's fit, the coherence length from that gap, and the penetration depth from λ and the plasma energy, as means over directions for a crystal without defects.", "It's in PBEsol since we don't run r²SCAN's linear response with spin–orbit coupling."], "caution": "Some of these results are doubtful; see the notes after them.", "structure": {"origin_choice": 2, "cell": {"a": 4.436, "c": 25.726}, "sites": [["Li", "4a", 0, 0.75, 0.125], ["Li", "8e", 0, 0.25, 0.0374], ["Sn", "4b", 0, 0.25, 0.375], ["Sn", "8e", 0, 0.25, 0.204]], "relaxed_in": "r²SCAN", "starting_structure": "a calculated one from the Materials Project"}, "values": {"electron_phonon_coupling_lambda": 0.41, "lambda_by_the_element_that_moves": {"Li": 0.09, "Sn": 0.32}, "three_lowest_branches_share_of_lambda_percent": 14, "most_strongly_coupled_share_of_the_zone_that_gives_half_of_lambda_percent": 41, "superconducting_temperature_K": 0.23, "superconducting_temperature_at_other_mu_star_K": {"0.10": 0.51, "0.16": 0}, "superconducting_temperature_anisotropic_K": 0.22, "superconducting_temperature_by_mcmillans_formula_K": 0.27, "superconducting_temperature_by_allen_and_dynes_formula_K": 0.27, "superconducting_gap_meV": 0.034, "london_penetration_depth_nm": 50, "coherence_length_nm": 3700, "sommerfeld_coefficient_with_phonon_enhancement_mJ_per_K2_per_mol_of_formula_units": 1.5, "states_of_both_spins_at_fermi_level_per_eV_per_atom": 0.23, "plasma_energy_eV": 4.7, "root_mean_square_fermi_speed_1e6_m_per_s": 0.86, "coupling_weighted_logarithmic_mean_phonon_energy_meV": 11, "coupling_weighted_root_mean_square_phonon_energy_meV": 16, "lambda_times_mean_square_phonon_energy_meV2": 110, "phonon_energy_below_which_half_of_lambda_lies_meV": 9.2, "highest_phonon_energy_meV": 36}, "ground_state": {"method": "r²SCAN", "program": "dft", "energy_above_hull_meV_per_atom": 0, "magnetic_order": "none"}, "notes_on_the_results": {"notes": ["The values aren't for the structure given, but for the one to which it relaxes again in PBEsol without spin–orbit coupling, where its volume is 2.3% smaller.", "The anisotropic transition temperature is from equations that let the gap vary over the Fermi surface, and follow the density of states away from the Fermi level. At a quarter of that temperature, the middle 90% of the states at the Fermi level have gaps of 0.027 to 0.039 meV, a spread of 38% of their mean. With a transition under 1 K, that spread is unsure, and isn't among the values.", "With an eighth of the points on the mesh for the Fermi surface, λ comes out within 1%, and the transition within 0.1 K. The full mesh's density of states is within 3% of the converged one. The phonons' own mesh wasn't refined. The phonons were calculated directly at none of the wavevectors that would double the primitive cell, so an instability there could be missed."]}, "run_times": {"this_property": ["PBEsol single point, 2 runs (12 atoms): 7 s (49 k-points) and 19 s (400 k-points) on 4 vCPUs (Intel Xeon).", "PBEsol relaxation (12 atoms, 144 k-points, 5 steps): 17 s on 4 vCPUs (Intel Xeon).", "PBEsol+SOC DFPT electron–phonon coupling with its ground state, Boltzmann resistivity and Eliashberg equations (12 atoms, 243 k-points, 9-point q-mesh, 4,608-point fine k- and q-mesh): 49 min on 60 vCPUs (Intel Xeon).", "Together these used 49 vCPU-hours."]}}